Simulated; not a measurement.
{"property": "binding of a point defect to a dislocation", "host": "AlSb", "host_structure": "zinc-blende", "dislocation": "30° Shockley partial", "burgers_vector": "1/6⟨112⟩, 2.52 Å long", "line": "⟨110⟩", "glide_plane": "{111}", "core": "Al core", "form": "glide set, with its core atoms paired along the line", "defect": "Mn in place of Al", "series": ["Substitutes for Al, and its vacancy, at the 30° Shockley partial (Al core) in AlSb, by defect", "Mn in place of Al at the dislocations of AlSb, by dislocation"], "definition": "The defect's energy in the perfect crystal less that at its best place found at the core, each over the same cell without it, so that a positive value means attraction. The defect is defined by the atoms added and removed, and may take any shape. The main value has the Fermi level at the middle of each method's own gap, and on each side the charge that HSE06 makes stable there, among those found. The cores' own bands keep their filling.", "cell": "A periodic cell of 576 atoms, 17.5 Å long along the line, has two straight dislocations of opposite sign, joined by a ribbon of intrinsic stacking fault. Each lies 21 Å from the nearest other, and the cell was strained to cancel its mean stress, except along the line. The two cores are chemically unlike, and can carry opposite charges, which shifts each one's electrostatic potential. One dislocation takes the defect.", "method": "Plane-wave PAW DFT in our DFT code, at 0 K, with no vibrations or spin–orbit coupling. Every run has a cutoff of 330 eV (the middle of its fade, and below the program's default for many elements), with our DFT code's larger frozen core for Sb, and Gaussian smearing of 0.01 eV. r²SCAN relaxed the structures, at its own lattice. The values in HSE06 and a dielectric-dependent r²SCAN hybrid (9.7% exact exchange, which is 1/ε∞ in r²SCAN) are single points on those. Each supercell's energy follows our DFT code's search for lower electronic states, magnetic ones included. The reference is a perfect supercell of 576 atoms with the same length along the line. Forces are under 0.02 eV/Å, at the k-point (¼, ¼, ¼). Charged cells have Kumagai and Oba's correction, with r²SCAN's static permittivity (a mean of 11.6), and the two cells are aligned by the potential at the atoms farthest from the cores. A charge counts only where our own test finds its carriers bound to the defect, and not spread through the cell or along a core. A carrier that only a hybrid's own relaxation would trap is missed.", "search": "At the core the learned potential PET-OMat made 62 relaxations, from unlike sites and from random leaps. At each charge of the main search another learned potential relaxed 42 starts. DFT relaxed 26 structures: the lowest of those and some sites picked for their strain or bonding, and at other charges its own lowest and some with a bond opened, and some for their likeness to the crystal's best. The perfect crystal was searched likewise, with 6 in DFT.", "known_errors": "This kind of calculation missed its small check against measurements. In Si, r²SCAN binds neutral O 44% and neutral B 90% more strongly than measured, and neutral Au 53% more weakly, though measurements average over sites. A weaker check of sites, mostly against images of nitride alloys, passed with 9 of 10: in eight cases in GaN, AlN and diamond (four from one experiment) r²SCAN puts the solute on the observed side of the core, as its size alone would, and in GaN it picks the dislocation that gathers more Al, but not the one that gathers more Mg. Binding energies in other hosts, and the charge levels, are unchecked. In 15 repeats, a cell with 1.8 times the atoms changed r²SCAN's binding by 0.025 eV (3%) on average, and by up to 0.08 eV (20%) for a charged dopant in GaAs. In 5, a longer line changed it by 0.016 eV (1%) on average. In 29 random cases, two searches from different seeds, one twice as wide and neither with exchanges of atoms, gave main values within 0.05 eV in 25. For a vacancy and an interstitial in SiC they differed by 0.6 and 0.7 eV (19 and 66%). In 6 cases the energy at some charge differed by over 0.1 eV, so the other charges and the levels are less sure. On 67 bindings in 14 semiconductors, r²SCAN in VASP differed by 0.024 eV (2%) on average, and at most by 0.18 eV (43%), for Cu in InP. That leaves out five in which VASP ended in another spin state, and those in which it gave no value. In 58 tests of r²SCAN, PBEsol and RPBE on small cells, these settings gave forces within 0.5% of those at 600 eV with the default cores.", "doubts": ["A charged defect's binding here includes the electrostatic potential of a charged line, which depends on the distance to the other core, and in a real crystal on its screening."], "charge": {"at_the_core": -1, "in_the_perfect_crystal": -1}, "binding_energy_eV": {"r²SCAN": 0.1, "HSE06": 0.13, "dielectric-dependent r²SCAN hybrid": 0.11}, "agreement": "All find attraction. They span 0.03 eV, or 26% of their mean size.", "by_charge": {"+2": {"r²SCAN at the core": "leaves holes in a band", "r²SCAN in the perfect crystal": "leaves holes in a band"}, "+1": {"r²SCAN at the core": "3 Sb at 2.65–2.66 Å, 5.0 μB", "r²SCAN in the perfect crystal": "4 Sb at 2.69–2.70 Å, 3.0 μB", "binding_eV": {"r²SCAN": 0.86, "HSE06": 1.3}}, "0": {"r²SCAN at the core": "3 Sb + 1 Al at 2.66–2.73 Å, 4.0 μB", "r²SCAN in the perfect crystal": "4 Sb at 2.69–2.71 Å, 4.0 μB", "binding_eV": {"r²SCAN": 0.44, "HSE06": 0.53}}, "−1": {"r²SCAN at the core": "4 Sb at 2.73–2.76 Å, 5.0 μB", "r²SCAN in the perfect crystal": "4 Sb at 2.70 Å, 5.0 μB", "binding_eV": {"r²SCAN": 0.1, "HSE06": 0.13}}, "−2": {"r²SCAN at the core": "changes the other dislocation's bonds, probably by passing carriers to it", "r²SCAN in the perfect crystal": "leaves electrons in a band"}}, "charge_levels": {"about": "Transitions between the charges that count, in eV above the perfect crystal's valence edge, so with no shallow, hydrogen-like ones. HSE06 has only the charges that r²SCAN makes stable, or nearly so, in or near its gap, at the core or in the crystal. The core's are given only within the window in which the clean core stays neutral, as judged by the clean array's bands and by opening a bond to trap two carriers.", "r²SCAN": {"crystal's_gap": 1.52, "in_the_perfect_crystal": {"0/−1": 0.13}, "window": [0.14, 1.0], "at_the_core": {"+1/0": 0.41, "0/−1": 0.47}, "binding_eV_with_the_Fermi_level_at_the_window's_ends": [0.7, 0.1]}, "HSE06": {"crystal's_gap": 1.79, "in_the_perfect_crystal": {"0/−1": 0.11}, "window": [0.28, 1.35], "at_the_core": {"+1/−1": 0.63}, "binding_eV_with_the_Fermi_level_at_the_window's_ends": [0.83, 0.13]}}, "by_place": {"about": "r²SCAN's binding at each unlike place that it relaxed, with the charge 0 there and in the perfect crystal. It leaves out 2 where the defect didn't hold that charge or the other dislocation changed, which may be lower.", "columns": ["x from the core's middle (Å)", "y", "the clean site's volume (% over the crystal's)", "nearest atoms", "binding (eV)"], "rows": [[0.2, 0.5, -2.9, "3 Sb + 1 Al at 2.66–2.73 Å", 0.44], [0.0, 0.5, -3.7, "3 Sb + 1 Al at 2.65–2.75 Å", 0.43], [2.0, -3.2, 4.5, "4 Sb at 2.72–2.75 Å", 0.36], [2.0, -3.3, 3.5, "4 Sb at 2.71–2.76 Å", 0.34], [-1.9, -3.2, 3.1, "4 Sb at 2.71–2.76 Å", 0.29], [-1.0, 3.7, -4.9, "4 Sb at 2.66–2.72 Å", 0.11]]}, "structures_in_r²SCAN": {"about": "Of the main states. Atoms are given in Å from the guest, with z along the line, and at the core y normal to {111}. The crystal's nearest neighbours are 2.68 Å apart. A Löwdin charge depends on its basis, and suits only a comparison of the two places.", "clean_core": {"period_ang": 8.74, "in_8.74_ang_of_line": {"rings_of_3_4_5_or_7_atoms": {"5": 3}, "atoms_without_their_four_usual_neighbours": {"Al bonded to 1 Al and 3 Sb": 2}}, "shortest_and_longest_bonds_ang": {"Al–Sb": [2.63, 2.77], "Al–Al": [2.62, 2.62]}, "least_and_greatest_bond_angle_deg": [86, 129]}, "at_the_core": {"ang_from_the_core's_middle": 3.8, "side": "away from the extra half-plane (stretched)", "clean_site's_Voronoi_volume_percent_over_the_crystal's": 4.5, "clean_site's_neighbours": {"Sb": 4}, "electron's_potential_energy_at_the_clean_site_over_the_far_atoms'_eV": -0.05, "nearest_atoms": "4 Sb at 2.73–2.76 Å", "ang_off_its_site": 0.05, "host_atoms_that_moved_over_0.3_bonds": 0, "Lowdin_charge_e": 1.02, "moment_added_to_the_cell_muB": 5.0, "guest's_Hirshfeld_moment_muB": 4.51, "charge_correction_eV": 0.06, "atoms": ["Mn 0.00 0.00 0.00", "Sb 0.25 2.67 0.53", "Sb 1.38 -0.94 2.16", "Sb 1.32 -0.99 -2.19", "Sb -2.56 -0.86 -0.56", "Al -3.88 -0.03 1.57", "Al 1.55 3.53 -1.63", "Al 0.13 -0.05 4.33", "Al 1.30 -3.60 2.08", "Al 0.11 -0.06 -4.37", "Al -2.56 -3.53 -0.41", "Al 3.86 -0.10 -2.10", "Al 1.30 -3.63 -2.31", "Al 3.91 -0.10 2.29", "Al -1.89 3.80 1.70", "Sb -2.47 -0.84 3.84", "Al 1.68 3.49 2.61", "Sb 0.46 2.57 -3.90", "Al -3.90 -0.01 -2.77"]}, "in_the_perfect_crystal": {"nearest_atoms": "4 Sb at 2.70 Å", "ang_off_its_site": 0.01, "host_atoms_that_moved_over_0.3_bonds": 0, "Lowdin_charge_e": 1.02, "moment_added_to_the_cell_muB": 5.0, "guest's_Hirshfeld_moment_muB": 4.47, "charge_correction_eV": 0.06, "atoms": ["Mn 0.00 0.00 0.00", "Sb 1.28 -0.91 -2.20", "Sb 1.28 -0.90 2.20", "Sb 0.01 2.70 0.01", "Sb -2.55 -0.91 0.00", "Al 0.03 -0.02 -4.36", "Al -1.24 3.58 -2.16", "Al -3.79 -0.02 -2.16", "Al 0.03 -0.02 4.36", "Al -3.79 -0.02 2.17", "Al -1.24 3.58 2.17", "Al -2.54 -3.56 0.00", "Al 2.51 3.58 0.01", "Al 1.28 -3.55 -2.20", "Al 3.78 -0.02 -2.20", "Al 1.28 -3.55 2.21", "Al 3.78 -0.02 2.21"]}}, "run_times": ["r²SCAN relaxation of the host alone in the dipole's cell, with a search for lower electronic states, in our DFT code (576 atoms): 37 s on one H100.", "a search of a defect's sites and shapes, with the learned potential PET-OMat, 2 runs (576 atoms): 154 to 214 s each on 16 vCPUs (AMD EPYC 9755).", "r²SCAN relaxation of the defect in the dipole's cell, with a search for lower electronic states, in our DFT code, 26 runs (576 atoms): 72 to 174 s each on one H100.", "relaxations with a learned potential, and not DFT, 10 runs (576 atoms): 3 to 12 s each on one shared H100.", "r²SCAN relaxation of the host after the guest has left, in the dipole's cell, with a search for lower electronic states, in our DFT code (576 atoms): 72 s on one H100.", "HSE06 single point of the defect in the dipole's cell, with a search for lower electronic states, in our DFT code, 3 runs (576 atoms): 124 to 150 s each on one H100.", "HSE06 single point of the host alone in the dipole's cell, with a search for lower electronic states, in our DFT code (576 atoms): 66 s on one H100.", "r²SCAN relaxation of carriers that the clean core traps, in the dipole's cell, with a search for lower electronic states, in our DFT code, 2 runs (576 atoms): 34 to 206 s each on one H100.", "HSE06 single point of carriers that the clean core traps, in the dipole's cell, with a search for lower electronic states, in our DFT code (576 atoms): 61 s on one H100.", "dielectric-dependent r²SCAN hybrid single point of the defect in the dipole's cell, with a search for lower electronic states, in our DFT code, 2 runs (576 atoms): 162 to 193 s each on one H100.", "dielectric-dependent r²SCAN hybrid single point of the host alone in the dipole's cell, with a search for lower electronic states, in our DFT code (576 atoms): 89 s on one H100.", "r²SCAN relaxation of the host alone in the perfect supercell, with a search for lower electronic states, in our DFT code (576 atoms): 31 s on one H100.", "r²SCAN relaxation of the defect in the perfect supercell, with a search for lower electronic states, in our DFT code, 6 runs (576 atoms): 64 to 113 s each on one H100.", "HSE06 single point of the defect in the perfect supercell, with a search for lower electronic states, in our DFT code, 3 runs (576 atoms): 91 to 187 s each on one H100.", "HSE06 single point of the host alone in the perfect supercell, with a search for lower electronic states, in our DFT code (576 atoms): 67 s on one H100.", "dielectric-dependent r²SCAN hybrid single point of the defect in the perfect supercell, with a search for lower electronic states, in our DFT code (576 atoms): 164 s on one H100.", "dielectric-dependent r²SCAN hybrid single point of the host alone in the perfect supercell, with a search for lower electronic states, in our DFT code (576 atoms): 93 s on one H100."]}